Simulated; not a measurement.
{"formula": "CuMg2InS4", "space_group": "I-42m", "property": "point defect", "of": {"defect": "Mg on In's site"}, "method": {"name": "HSE06 supercell at one k-point, with the atoms held where r²SCAN left them after a search in PBEsol, and corrected for its size", "program": "VASP 6.6.1, with our DFT code for the band gap and the permittivities, and pydefect 0.10.1 for the correction", "known_error": "This sort of defect wasn't checked systematically, but donors' levels deeper than 0.1 eV were 0.3 eV from measured ones on average, and anion vacancies' 0.5 eV; it binds localised holes less deeply than our study in r²SCAN, by up to 2 eV in the widest gaps."}, "notes": ["Charges from +1 to −1 were calculated, in a supercell of 48 atoms whose images lie 10.5 Å apart. There, at one mean-value k-point, away from Γ, VASP relaxed nine defect structures with PBEsol, and then, with r²SCAN, the best at each charge that the defect held. A relaxation stops, often at its first step in the second functional, once it is predicted to gain under 4 meV more in the first or 8 meV in the second, and that gain is counted. One that runs out of steps may have up to 50 meV left. The size correction (after Kumagai and Oba) uses a static permittivity of 7.9 to 8.0 by axis.", "Only the nearest neighbours are listed, so longer bonds may be left out.", "The remaining notes are on the crystal's structure and ground state.", "r²SCAN puts Cu's and Ag's filled d levels too high, so such a compound's gap is typically 0.6 to 1.1 eV too narrow, and can close."], "caution": "Some of these results are doubtful; see the notes after them.", "structure": {"cell": {"a": 5.609, "c": 11.159}, "sites": [["Cu", "2a", 0, 0, 0], ["Mg", "4d", 0, 0.5, 0.25], ["In", "2b", 0, 0, 0.5], ["S", "8i", 0.2385, 0.2385, 0.1223]], "relaxed_in": "r²SCAN", "starting_structure": "a calculated one, made by putting other elements into a structure from the Materials Project or the Crystallography Open Database and relaxing it with the learned potential PET-OMat"}, "values": {"host_band_gap_eV": 2.4, "stable_charges": [0, -1], "further_charges_may_be_stable": true, "transition_levels": [{"charges": "0/-1", "above_valence_band_eV": 0.48, "below_conduction_band_eV": 1.92}]}, "ground_state": {"method": "r²SCAN", "program": "our DFT code", "energy_above_hull_meV_per_atom": 28, "magnetic_order": "none"}, "notes_on_the_results": {"notes": ["VASP then ran HSE06 on two of the defect's structures and on the perfect cell, with the atoms held. Those are the states that were stable in r²SCAN or might become so, and the hybrid hasn't tested any other charge. The valence-band top is the perfect cell's highest level, moved by r²SCAN's step from its k-point to the true top, and the gap of 2.4 eV is HSE06's by our DFT code.", "As the Fermi level rises through the gap, the defect's charge goes from 0 to −1. (0/−1) lies 0.48 eV above the valence-band top and 1.92 eV below the conduction-band bottom. No positive state was found to be stable in the gap (but no starting structure put a second hole into the first one's distortion).", "Counting from the valence-band top, the study from r²SCAN's energies, in the same gap, has (0/−1) at 0.65 eV. That study's energy at a charge of 0 isn't plain r²SCAN's, whose self-interaction tends to spread a carrier. The trapped hole's energy is taken from its orbital, as calculated in the same structure without that carrier.", "At a charge of −1, it has 4 S at 2.43 Å, where In had 4 S at 2.48 Å. At a charge of 0, with one unpaired electron and 59% of the atoms' spin on two Cu, it has 4 S at 2.43 to 2.48 Å, where In had 4 S at 2.48 Å.", "With self-interaction taken out, the study in r²SCAN traps a hole 0.65 eV from the valence-band top, at a charge of 0. Methods can differ by half an eV or more on such a carrier, even on one structure.", "HSE06 often makes so wide a gap too narrow, by a few tenths of an eV or, in the widest, by over 2 eV, so levels may lie further from one edge or both than is given, and one just inside the true gap may be missed."]}, "run_times": {"this_property": ["Our DFT code, r²SCAN single point (8 atoms, 75 k-points): 8 s on 4 vCPUs (AMD EPYC).", "Our DFT code, HSE06 single point (8 atoms, 75 k-points): 22 s on 16 vCPUs (AMD EPYC).", "Our DFT code, r²SCAN single point with band energies (8 atoms, 5×5×5 k-mesh, bands at 4 k-points): 8 s on 4 vCPUs (AMD EPYC).", "Our DFT code, r²SCAN DFPT Γ-point phonons, permittivity and Born charges with their ground state (8 atoms, 5×5×5 k-mesh, further k-points of its own for the field's response): 29 s on 16 vCPUs (AMD EPYC).", "pydefect, finite-size charge corrections, 13 runs: 2 to 3 s each on 4 vCPUs, summing to 31 s.", "Its runs, timed or not, include those on the perfect crystal, and the semilocal search for the defect's structures."]}}